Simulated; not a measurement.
{"formula": "Ni13ZnGe8", "space_group": "P3_121", "property": "relaxed structure and formation energy", "method": {"name": "r²SCAN", "program": "dft", "known_error": "On alloys and other crystals with few anions or none in our tests, it missed measured formation enthalpies by 0.05 eV per atom and volumes by 1.5% on average. Its competing phases and elements may have used any of our builds. Put on one zero, their energies agreed within 0.13 meV per atom in nine of ten, but about one magnetic run in fifty ended in another state."}, "notes": ["A learned potential took the relaxation's first steps, and DFT finished it. No distortion of lower symmetry was looked for, except any that an order of spins or orbitals brings, so the crystal may be unstable against one.", "The hull is built from a list of measured and predicted phases of these elements, in the same method. Most of those were relaxed by a learned potential and then loosely by DFT, which in a few left the potential's cell as it was.", "In our tests the cohesive energies of 22 transition metals missed by 0.4 eV per atom on average, and a compound carries its elements' errors in proportion.", "The states at the Fermi level are averaged over about 0.1 eV.", "A label such as Ni1 counts that element's sites, in the structure's order.", "The formation energy is relative to ferromagnetic fcc Ni, hcp Zn and diamond Ge.", "Our list of phases has no other structure of this formula, so none was compared."], "values": {"formation_energy_eV_per_atom": -0.258, "energy_above_hull_meV_per_atom": 11, "cohesive_energy_eV_per_atom": 4.48, "band_gap_eV": 0.0, "states_at_fermi_level_per_eV_per_atom": 0.46, "unenhanced_sommerfeld_coefficient_mJ_per_K2_per_mol_of_atoms": 1.08, "density_g_per_cm3": 8.84, "volume_Å3_per_atom": 12.03, "magnetic_order": "none", "dimensions_of_bonding": 3, "is_polar": false, "nearest_neighbours_Å": {"Ni–Ge": 2.31, "Ni–Zn": 2.5}, "neighbours": {"Ni1 and Ni2": "6 Ge at 2.41 to 2.59 Å and 6 Ni at 2.51 to 2.70 Å", "Ni3 and Ni4": "6 Ge at 2.46 to 2.64 Å and 6 Ni at 2.51 to 2.61 Å", "Ni5": "6 Ge at 2.44 to 2.89 Å, 1 Zn at 2.50 Å and 6 Ni at 2.52 to 2.64 Å", "Ni6, Ni7 and Ni8": "5 Ge at 2.31 to 2.56 Å, 1 Zn at 2.50 to 2.51 Å and 5 Ni at 2.54 to 2.70 Å", "Zn": "8 Ni (6 at 2.50 and 2 at 2.51 Å) and 6 Ge (2 at 2.84, 2 at 2.85 and 2 at 2.86 Å)", "Ge1": "8 Ni (7 at 2.37 to 2.52 and 1 at 2.89 Å) and 1 Zn at 2.84 Å", "Ge2 and Ge4": "9 Ni at 2.38 to 2.78 Å and 1 Zn at 2.85 to 2.86 Å", "Ge3": "10 Ni at 2.31 to 2.64 Å"}, "shortest_distances_of_other_pairs_Å": {"Ge–Ge": 3.0}, "lowest_mixture_of_other_formulas": [{"formula": "Ni3Ge2", "space_group": "Pnma", "share_of_atoms": 0.909, "formation_energy_eV_per_atom": -0.271, "structure_is_by_analogy": true}, {"formula": "NiZn", "space_group": "P4/mmm", "share_of_atoms": 0.091, "formation_energy_eV_per_atom": -0.254, "structure_is_from": "the Materials Project"}], "energy_above_that_mixture_meV_per_atom": 11}, "structure": {"cell": {"a": 7.802, "c": 15.063}, "sites": [["Ni", "3a", 0.007, 0, "1/3"], ["Ni", "3a", 0.4911, 0, "1/3"], ["Ni", "3b", 0.0043, 0, "5/6"], ["Ni", "6c", 0.005, 0.4999, 0.8335], ["Ni", "6c", 0.0032, 0.4994, 0.0005], ["Ni", "6c", 0.1603, 0.8261, 0.0843], ["Ni", "6c", 0.164, 0.339, 0.0896], ["Ni", "6c", 0.3224, 0.6659, 0.2476], ["Zn", "3b", 0.5031, 0, "5/6"], ["Ge", "6c", 0.1194, 0.3081, 0.5828], ["Ge", "6c", 0.1283, 0.8118, 0.921], ["Ge", "6c", 0.1664, 0.8312, 0.5889], ["Ge", "6c", 0.3089, 0.6836, 0.4126]], "relaxed_in": "r²SCAN", "before_relaxation": {"source": "a calculated one from the Materials Project", "space_group": "P3_121", "cell": {"a": 7.879, "c": 15.192}, "sites": [["Ni", "3a", 0.0009, 0, "1/3"], ["Ni", "3a", 0.4987, 0, "1/3"], ["Ni", "3b", 0.0007, 0, "5/6"], ["Ni", "6c", 0.0004, 0.4997, 0.8339], ["Ni", "6c", 0.0029, 0.4976, 0.0008], ["Ni", "6c", 0.16, 0.824, 0.0848], ["Ni", "6c", 0.162, 0.3382, 0.0903], ["Ni", "6c", 0.322, 0.6631, 0.2471], ["Zn", "3b", 0.5033, 0, "5/6"], ["Ge", "6c", 0.1197, 0.3095, 0.5852], ["Ge", "6c", 0.1248, 0.8106, 0.9219], ["Ge", "6c", 0.1669, 0.8325, 0.584], ["Ge", "6c", 0.3101, 0.6863, 0.4116]]}}, "notes_on_the_results": {"notes": ["The relaxed crystal is itself among the listed phases, one from the Materials Project, and the Materials Project or the COD lists a sample in its space group.", "No lower state came from starting with parallel or opposed spins."]}, "run_times": {"relaxation_and_ground_state": ["The learned potential PET-OMat, first guess at the structure, which DFT may not use (66 atoms): 13 s on 4 vCPUs (Intel Xeon).", "r²SCAN single point, 15 runs: from 58 s (66 atoms, 75 k-points, light settings) to 18 min (132 atoms, 36 k-points, spin-polarised, light settings) on 16 vCPUs (Intel Xeon), summing to 55 min.", "r²SCAN relaxation (66 atoms, 75 k-points, 5 steps): 99 s on 16 vCPUs (Intel Xeon).", "r²SCAN single point with band energies (66 atoms, 75 k-points, bands at 68 k-points): 5.1 min on 16 vCPUs (Intel Xeon).", "Together these used 17 vCPU-hours."]}}